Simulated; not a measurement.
{"formula": "BaNiPuS3", "space_group": "Cmcm", "property": "electric field gradients and quadrupole couplings", "method": {"name": "r²SCAN", "program": "our DFT code", "known_error": "In our tests on 74 crystals, none a known magnet or with a U, 83 quadrupole couplings lay typically 10% from the measured ones, but small ones can be far off, and in four salts with nearly degenerate d orbitals Fe's Mössbauer splittings were mostly 1.6 to 3 times too large."}, "notes": ["The gradients are for atoms at rest. Vzz is the tensor's principal value of largest size. A coupling is the size of eQVzz/h, for the isotope's tabulated quadrupole moment Q (Stone, IAEA, INDC(NDS)-0833, 2021). A site's number counts its element's sites in the structure's order.", "Spin–orbit coupling is left out, which can move the gradients at and beside Pu. In our tests it moved some heavy elements' by next to nothing, and Bi's in Bi₂Se₃ by over half.", "The gradient at Ni is less sure than the known error says. In our repeats of gradients over 0.3 × 10²¹ V/m² that passed our other checks, our DFT code's and VASP's sizes differed by over a quarter at 17 of 48 sites of Ni and 12 of 44 of Ir, against 4% of all others.", "The gradients are those of the magnetic state, whose order, uneven filling of the orbitals or slight distortion can give a site a gradient or an asymmetry that the structure's symmetry forbids. Where it makes a site's atoms differ, the largest is given. An NQR line leaves out the hyperfine field of that order, which would split it.", "The remaining notes are on the crystal's structure and ground state.", "A partly filled 5f shell has several states in r²SCAN, and a calculation can end in one that is up to 0.1 eV per atom above the lowest, with another gap and another ranking of the magnetic orders. In our tests, r²SCAN's volumes for metals with moments on plutonium ran from 6% too small to 10% too large.", "The ground state's moments on plutonium are the spins alone, without the orbital moments that spin–orbit coupling brings. The real moments on plutonium, and their order, may be quite different, and in many such metals they vanish.", "DFT can miss strong correlation in the 5f bands of plutonium, so the real states at the Fermi level may be quite different.", "Without a U, r²SCAN can turn an insulating sulfide or selenide with moments into a metal, as r²SCAN did GaV₄S₈ in our tests, though most such metals had no gap in HSE06 either.", "r²SCAN can give a metal moments that are too large, or that the real one lacks, and can choose the wrong order."], "caution": "Some of these results are doubtful; see the notes after them.", "structure": {"cell": {"a": 3.969, "b": 13.57, "c": 10.195}, "sites": [["Ba", "4c", 0, 0.2596, 0.25], ["Ni", "4c", 0, 0.5299, 0.25], ["Pu", "4a", 0, 0, 0], ["S", "4c", 0, 0.9386, 0.25], ["S", "8f", 0, 0.3682, 0.571]], "relaxed_in": "r²SCAN", "starting_structure": "a calculated one from the Open Quantum Materials Database"}, "values": {"sites": {"Ba": {"Vzz_1e21_V_per_m2": -4.17, "asymmetry": 0.36, "isotope": "137Ba", "quadrupole_coupling_size_MHz": 23.8, "highest_NQR_line_MHz": 12.2}, "Ni": {"Vzz_1e21_V_per_m2": 2.78, "asymmetry": 0.6, "isotope": "61Ni", "quadrupole_coupling_size_MHz": 10.9, "highest_NQR_line_MHz": 5.77}, "Pu": {"Vzz_1e21_V_per_m2": null}, "S1": {"Vzz_1e21_V_per_m2": 4.9, "asymmetry": 0.86, "Vzz_axis": "along a", "isotope": "33S", "quadrupole_coupling_size_MHz": 8.22, "highest_NQR_line_MHz": 4.59}, "S2": {"Vzz_1e21_V_per_m2": 4.35, "asymmetry": 0.06, "Vzz_axis": "towards a neighbouring Ni", "isotope": "33S", "quadrupole_coupling_size_MHz": 7.29, "highest_NQR_line_MHz": 3.65}}}, "ground_state": {"method": "r²SCAN", "program": "our DFT code", "energy_above_hull_meV_per_atom": 0, "magnetic_order": "ferrimagnetic", "kind_of_order_is_decided_in_this_method": false}, "notes_on_the_results": {"notes": ["In 10²¹ V/m², Vzz comes out as +9.9 (asymmetry 0.27) at Pu. That isn't given as a value, since the f shell may be partly filled, and this calculation can't be relied on for which of its orbitals are filled.", "By Löwdin's projections, S1's p orbital along the axis of Vzz holds 1.51 electrons, and the two across it 1.55 each on average; S2's p orbital along the axis of Vzz holds 1.53 electrons, and the two across it 1.56 each on average. These counts move charge from anions to cations, so they compare only between sites with like neighbours, and to about 0.03 electron. In our tests an imbalance of under 0.2 electron followed the gradient poorly.", "At Ba and Ni, a coarser mesh of k-points may change the gradient by up to a quarter, or by 0.04 × 10²¹ V/m² where it is small.", "Where the asymmetry is near 1, Vzz's sign and axis say little.", "The remaining notes are on the crystal's structure and ground state.", "The magnetic order is undecided, since the lowest states are too close to rank with confidence."]}, "run_times": {"this_property": ["Our DFT code, r²SCAN single point with electric field gradients, 2 runs (12 atoms, spin-polarised): 82 s (320 k-points) and 2.6 min (800 k-points) on 16 vCPUs (Intel Xeon).", "Our DFT code, r²SCAN single point (12 atoms, 320 k-points, spin-polarised): 79 s on 16 vCPUs (Intel Xeon).", "Together these used 85 vCPU-minutes."]}}